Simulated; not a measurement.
{"formula": "Ca2Ru2GeSi", "space_group": "P4mm", "property": "orbital make-up of the electronic states", "method": {"name": "r²SCAN, with Löwdin's projections of the states", "program": "our DFT code", "known_error": "In our tests on 61 crystals, our DFT code and VASP agreed within 0.05 eV on a centre and 1 point on a share nine times in ten, but another choice of orbitals often changes a share by 10 to 60% of itself, and typically moves a centre by 0.1 eV, or by 0.3 for an early metal's d and 0.7 for a metal's p."}, "notes": ["Our DFT code projects the states on free atoms' orbitals, made orthogonal by Löwdin's method, and our own script averages over energy, so counts and shares are approximate.", "A shell's centre is the mean energy of the middle 80% of its filled states, over all its element's atoms, and its marks are the means around their 10% and 90% points. Its count includes its share of the bonds, so a formally empty shell has one too.", "Energies are from the Fermi level, and states are counted down to −12 eV, or −17 for Ge 4s, Ge 4p and Si 3p. A shell may have gaps between its marks, so its centre is a mean and needn't be a level. Weight in a distant band can pull a mark far out, and the centre too.", "Densities of states are of both spins, and are converged to about 5%, except beside narrow peaks and in dips. Those at the Fermi level are averaged over about 0.1 eV, so beside a steep edge they take in its tail.", "The rest of the states lies in shells that aren't named, such as most elements' outer s, or in no orbital, as between the atoms. Most metals' empty p shells aren't projected on, so their neighbours' counts and shares take in part of that weight.", "The empty d shell of Ca is projected on for the shares, and not for the counts.", "The d shell of Ca is wide enough to take in part of the neighbours' states, so its weight at the Fermi level can be too high."], "structure": {"cell": {"a": 4.282, "c": 6.645}, "sites": [["Ca", "1a", 0, 0, 0], ["Ca", "1b", 0.5, 0.5, 0.3661], ["Ru", "2c", 0.5, 0, 0.6868], ["Ge", "1a", 0, 0, 0.4971], ["Si", "1b", 0.5, 0.5, 0.8485]], "relaxed_in": "r²SCAN", "starting_structure": "a calculated one from the Open Quantum Materials Database"}, "values": {"filled_shells": {"Ru 4d": {"electrons_per_atom": 7.7, "centre_eV": -2.22, "lower_mark_eV": -4.5, "upper_mark_eV": -0.7}, "Ge 4s": {"electrons_per_atom": 1.5, "centre_eV": -8.97, "lower_mark_eV": -9.7, "upper_mark_eV": -5.2}, "Ge 4p": {"electrons_per_atom": 3.2, "centre_eV": -3.0, "lower_mark_eV": -4.5, "upper_mark_eV": -0.8}, "Si 3p": {"electrons_per_atom": 3.1, "centre_eV": -3.09, "lower_mark_eV": -4.6, "upper_mark_eV": -0.8}}, "states_at_the_fermi_level_per_eV_per_atom": 0.33, "mean_states_per_eV_per_atom_in_ranges_from_the_fermi_level": {"−1.5 to 0 eV": 0.92, "−0.3 to 0 eV": 0.45, "0 to 0.3 eV": 0.26, "0 to 1.5 eV": 0.43}, "shares_at_the_fermi_level_percent": {"Ru 4d": 43, "Ca 3d": 16, "Ge 4p": 14, "Si 3p": 14, "Ge 4s": 1, "the rest": 12}, "states_at_the_fermi_level_per_eV_per_atom_of_its_element": {"Ca 3d": 0.16, "Ru 4d": 0.42, "Ge 4s": 0.012, "Ge 4p": 0.28, "Si 3p": 0.27}}, "ground_state": {"method": "r²SCAN", "program": "our DFT code", "energy_above_hull_meV_per_atom": 0, "magnetic_order": "none"}, "notes_on_the_results": {"notes": ["Within 1.5 eV of the Fermi level the density of states, per eV and atom and averaged over about 0.1 eV, is highest (1.44) at −0.85 eV. It stays above half of that from −1.53 to −0.58 eV, which reaches beyond those 1.5 eV. Within 1.5 eV of the Fermi level it is lowest (0.25) at +0.15 eV."]}, "run_times": {"this_property": ["Our DFT code, r²SCAN single point with density of states, 2 runs (6 atoms, 384 k-points, 2,250-point k-mesh for the density of states): 50 to 54 s each on 4 vCPUs (AMD EPYC).", "Of these, the runs added for the analysis of the shells (methods run: r²SCAN) used 3.6 vCPU-minutes.", "Of these, the runs added for the analysis of the Fermi level (methods run: r²SCAN) used 3.3 vCPU-minutes.", "A calculation may also rest on runs that weren't added for it."]}}